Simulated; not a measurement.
{"formula": "Cd7ZnTe8", "space_group": "F-43m", "property": "electric field gradients and quadrupole couplings", "method": {"name": "r²SCAN+rVV10", "program": "dft", "known_error": "In our tests on 74 crystals, 83 quadrupole couplings of various elements lay typically 10% from the measured ones, and within 25% four times in five, though small ones can be far off."}, "notes": ["The gradients are for atoms at rest. Vzz is the tensor's principal value of largest size. A site's number counts its element's sites in the structure's order.", "Spin–orbit coupling is left out, which can move the gradients at and beside Te. In our tests it moved some heavy elements' by next to nothing, and Bi's in Bi₂Se₃ by over half.", "The remaining notes are on the crystal's structure and ground state.", "Without spin–orbit coupling, a narrow gap in r²SCAN+rVV10 of a compound of Sb, Te, Hg or Tl can be too wide as well as too narrow.", "With spin–orbit coupling a gap in r²SCAN+rVV10 is usually too narrow, so it needn't be nearer the real one than the gap without."], "caution": "The crystal's structure or ground state is in some doubt; see the notes after the results.", "structure": {"cell": {"a": 12.924}, "sites": [["Cd", "4a", 0, 0, 0], ["Cd", "24g", 0.0015, 0.25, 0.25], ["Zn", "4b", 0.5, 0.5, 0.5], ["Te", "16e", 0.3804, 0.3804, 0.3804], ["Te", "16e", 0.8749, 0.8749, 0.8749]], "relaxed_in": "r²SCAN+rVV10", "starting_structure": "an ordered model of a disordered alloy, made by putting other elements into a structure from the Materials Project or the Crystallography Open Database and relaxing it with the learned potential PET-OMat"}, "values": {"sites": {"Cd1": {"Vzz_1e21_V_per_m2": 0.0}, "Cd2": {"Vzz_1e21_V_per_m2": 1.14, "asymmetry": 0.11, "Vzz_axis": "along ⟨100⟩"}, "Zn": {"Vzz_1e21_V_per_m2": 0.0}, "Te1": {"Vzz_1e21_V_per_m2": 4.94, "asymmetry": 0.0}, "Te2": {"Vzz_1e21_V_per_m2": -0.66, "asymmetry": 0.0}}}, "ground_state": {"method": "r²SCAN+rVV10", "program": "dft", "energy_above_hull_meV_per_atom": 7, "magnetic_order": "none"}, "notes_on_the_results": {"notes": ["The remaining notes are on the crystal's structure and ground state.", "The ground state's band edges weren't searched for again with spin–orbit coupling, so its gap with that may be too wide."]}, "run_times": {"this_property": ["r²SCAN+rVV10 single point with electric field gradients (16 atoms, 4×4×4 k-mesh): 44 s on 4 vCPUs (Intel Xeon)."]}}